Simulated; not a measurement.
{"film": "amorphous In–Ga–Zn oxide (In:Ga:Zn = 1:2:1)", "defect": "one F in place of an O", "series": "F atoms in place of O in amorphous In–Ga–Zn oxide (In:Ga:Zn = 1:2:1), from site to site", "method": "Plane-wave PAW DFT in our DFT code, at the one k-point (¼, ¼, ¼) and at the film's own fixed lattice. r²SCAN found the structures, with the middle of a smooth cutoff at 330 eV in the searches and then at 540 eV. HSE06, DD-PBE0 and HISS are single points at those structures, at 510 eV. DD-PBE0 has 1/ε∞ = 0.287 of exact exchange, by the film's calculated ε∞, and HISS is a double range-separated hybrid. An even number of electrons was relaxed without spin, and then tested for a lower magnetic state in r²SCAN, but not in the hybrids. \"HSE06, relaxed\" is no single point, but has each structure converged again in HSE06. At each charge DFT relaxed starting structures about the site. Where a first round of those gave a form of the wanted sort, with an even number of electrons, a learned potential proposed more. The lowest form of that sort was taken, which needn't be the lowest in the cell. Where hops were searched, it then settled, step by step, into any lower minimum that it reaches with its charge kept, either over less than 0.2 eV or, if that minimum is no hop away, by a way no higher than its lowest hop. The film wasn't annealed about it. At +1 it's the ion F⁻ at the chosen O's site, or within 2.5 Å of it. At −1, r²SCAN searched for a form that traps two further electrons on metals, of which one lies within 4.2 Å of that site or of the ion. Where there is none, or the level (+1/−1) lies over the conduction edge, it's a shallow donor as far as this search shows, and any such trap is at most metastable. Its starts had the ion at or beside its site, so that form and level are for an ion that has had no time to diffuse away. Parting into a neutral vacancy and a distant ion is often lower, and is estimated apart, where both were calculated. That adds the vacancy's formation energy to that of the added ion that is its cell's lowest in r²SCAN, with no interaction or barrier. Charge 0 wasn't searched, since all three traps of one electron that we tested gave it to the band in a larger cell. A formation energy has the Fermi level at the same method's conduction edge, counts F from ½F₂ and O from ½O₂ at rest, and has Kumagai and Oba's correction for a charge's images. A level (q/q′) is the Fermi level at which those charges' lowest forms tie. Unless they say otherwise, levels are counted from the same method's conduction edge in the perfect cell, with its atoms at rest, so a positive one is in the band. The valence edge is that cell's highest filled level, and a level under it means that the holes would rather be in the band. Two charges' forms may lie at different places, and what is calculated from both then includes the energy of that move. The edges are from a 2×2×2 mesh through Γ. Electrons that spread over more than a quarter of the atoms are the band's, and give no value. Atoms' charges and spins, lengths and harmonic wavenumbers are r²SCAN's, the last with all but the defect's own atoms held. A free energy adds the ideal gases, those atoms' modes and an O₂'s spin states, less the chosen O's three modes for each O of the film that those atoms include or replace, and no other change in the film's vibrations or edges. To see whether the glass itself had relaxed, each of r²SCAN's forms was undone and relaxed, which can miss a gain. A form one hop away wasn't, and may include one. It's the end of a hop that was recorded, and others may end lower. In, Ga and Zn count as bonded to O, F or N within 2.65, 2.35 and 2.5 Å, and to Cl within 0.35 more. Two anions are bonded within 2.1 Å, or 2.3 with Cl. A metal's count of O leaves out an added O₂. Its bond to O is broken or made if it passes that length by 0.15 Å on both sides. Coordinates are in Å from the middle of the defect's anions, or from the O that has most of a lone hole, as are a form's distances to the chosen site and to other forms. The film's change leaves out any atom that is added or taken out, with its bonds.", "film's_making": "The film is modelled by 8 cubic, periodic and stoichiometric cells of 171 atoms, with no surface and no hydrogen of their own. A learned potential cooled each from a melt, at 10 K/ps from 1,900 to 700 K, at no pressure. r²SCAN relaxed the cells to zero pressure, though a cube keeps a shear stress of about 1 GPa, and aged them: it put a vacancy (neutral, and +2) or a proton at each O, or a hydride beside each metal atom, relaxed, undid that and relaxed again, and kept any form that was over 0.04 eV lower with no O–O or metal–metal bond. A wider search can still find lower ones. A sputtered or ALD film isn't made so, and its structure may differ.", "known_errors": "At 30 sites of ten such defects in three compositions, r²SCAN's search was repeated with up to twice the starts and other random shakes. Of their 55 forms, 51 kept their energy within 0.05 eV. The other four differed by 0.3 to 0.5 eV (20 to 35% of r²SCAN's mean gap), two each way, so a search can miss a lower form. The two that fell were among the five traps beside F or Cl, so the level (+1/−1) may well be too high, there by 0.15 eV. In cells four times as large, relaxed again in r²SCAN at the lower cutoff and with no new search, 55 formation energies moved by 0.13 eV, and 39 levels by 0.12 (root mean squares; both about 9% of that gap). Those of charged added O, of two holes and of two trapped electrons moved by up to 0.5. At the same structures, 16 r²SCAN levels differed in VASP by 0.04 eV, and 47 formation energies by 0.08 (root mean squares; 3 and 6% of that gap). From each method's conduction edge, 27 two-electron levels of added O, and of N, F or Cl in an O's place, lay on average 0.60 eV higher in r²SCAN than in the RPA with G₀W₀'s edge, and 0.42 higher in HSE06 (20 and 14% of G₀W₀'s gap). DD-PBE0's and HISS's differed from the RPA's by 2 and 4% of it (root mean squares).", "lab_check": "No energy or level of this defect in an amorphous film was compared with a measurement, so those and their trends with composition are unchecked. In crystals, the enthalpies of making ZnF₂ and GaF₃ from their metals' oxides and F₂, with O₂ given off, were compared with measured ones, at 298 K and with r²SCAN's harmonic modes. HSE06's were 2.5% off (0.05 eV for each F; a root mean square), within our bar of 0.2 eV, r²SCAN's and DD-PBE0's 3%, and HISS's 6%. In crystalline In₂O₃ and ZnO, r²SCAN's search found no form that traps further electrons. That agrees with measured films of In₂O₃ and (Mg,Zn)O, in which F is a shallow donor, though most of their F gives no carrier. HSE06's gap of amorphous InGaZnO₄ is 21% under measured ones, and DD-PBE0's and HISS's are 8 to 9% over.", "cell": {"atoms": "In18 Ga36 Zn18 O99", "side_Å": 12.81, "film's_density_g/cm³": 5.66}, "site": "cell 7, site 97 (InGa2), an O that was chosen at random, apart from its cell's others", "that_O_in_the_perfect_film": {"its_metals_(and_how_many_O_each_has)": "Ga at 1.85 Å (5 O), Ga at 1.86 Å (4 O), In at 2.22 Å (7 O)", "Bader_charge_e": -1.33, "electron's_potential_energy_over_the_mean_at_O_eV": 0.44, "atoms_within_3.5_Å_of_it_xyz": "O 0.00 0.00 0.00; Ga 0.46 0.15 -1.78; Ga -0.17 1.37 1.25; In -0.08 -2.22 -0.03; O 0.75 -1.68 -1.97; O -2.48 -1.22 -0.02; O 2.10 -1.72 0.58; O 0.32 2.81 0.22; Zn 1.43 -0.92 2.33; Zn -2.01 -0.82 1.90; O -0.37 -1.94 2.16; O 2.48 0.57 -1.48; O 1.06 1.00 2.57; O -1.92 1.23 1.90; O -2.40 1.65 -0.74; O -1.46 -0.31 -2.61; Ga -2.79 0.00 -1.36; O 0.11 1.79 -2.63; Zn 2.05 2.40 -0.53"}, "cell's_gap_eV": {"r²SCAN": 1.63, "HSE06": 2.77, "DD-PBE0": 3.84, "HISS": 3.74, "HSE06, relaxed": 2.82}, "calculated_static_permittivity_in_the_correction": 12.2, "charges": [{"charge": "+1", "starting_structures": "26", "it_is": "a fluoride ion", "its_anions": [{"atom": "F", "its_metals_(and_how_many_O_each_has)": "Ga at 1.95 Å (4 O), Ga at 2.05 Å (3 O), In at 2.46 Å (6 O)", "Bader_charge_e": -0.81}], "from_the_chosen_site_Å": 0.13, "film's_change": {"furthest_move": "Zn by 0.57 Å", "move_over_0.5_Å": "1 Zn", "bonds_broken": "1 Zn–O", "bonds_made": "1 Zn–O"}, "atoms_within_3.5_Å_xyz": "F 0.00 0.00 0.00; Ga 0.44 0.01 -1.90; Ga -0.26 1.41 1.47; In -0.16 -2.46 -0.04; O 0.25 2.67 0.28; O 0.65 -1.83 -1.92; O -2.37 -1.39 -0.02; O 1.99 -1.84 0.58; O 2.37 0.43 -1.45; O -2.43 1.49 -0.67; O 1.00 0.85 2.64; O -1.98 1.02 1.93; Zn 1.38 -1.07 2.37; O -0.40 -2.06 2.10; O -1.49 -0.40 -2.57; Zn -2.08 -1.01 1.96; Zn 1.99 2.27 -0.47; O 0.05 1.69 -2.58; Ga -2.83 -0.14 -1.32; In -1.08 3.00 -1.29", "its_own_atoms'_wavenumbers_cm⁻¹": [390, 295, 230], "formation_energy_eV": {"r²SCAN": -1.0, "HSE06": -0.75, "DD-PBE0": -0.32, "HISS": -0.37, "HSE06, relaxed": -0.72}, "of_which_the_images'_correction_in_r²SCAN_eV": 0.13, "to_add_for_a_free_energy_eV": {"against": "1 bar of F₂ and 0.2 bar of O₂", "100 °C": -0.06, "250 °C": -0.09}}, {"charge": "−1", "starting_structures": "47, of which 33 shared their charge with a band, or had no bond to hold it", "it_is": "a fluoride ion, with two electrons trapped near it", "its_anions": [{"atom": "F", "its_metals_(and_how_many_O_each_has)": "Ga at 1.87 Å (4 O), In at 2.39 Å (6 O)", "Bader_charge_e": -0.8}], "trapped_electrons": {"of_the_highest_filled_level": "Zn with 3 O has 22% (and gains 0.46 e), In with 4 O has 20% (and gains 0.63 e)", "closest_of_those_metals": "Zn–In at 2.55 Å, against 3.25 in the perfect film"}, "from_the_chosen_site_Å": 0.26, "film's_change": {"furthest_move": "O by 2.22 Å", "move_over_0.5_Å": "6 O, 2 Ga, 2 Zn and 1 In", "bonds_broken": "1 In–O, 1 Ga–O and 3 Zn–O", "bonds_made": "1 In–O, 2 Ga–O and 4 Zn–O"}, "atoms_within_3.5_Å_xyz": "F 0.00 0.00 0.00; Ga 0.53 0.02 -1.80; In -0.13 -2.38 0.06; O 0.70 -1.83 -1.84; O -2.26 -1.48 0.01; O 1.99 -1.73 0.74; O 2.44 0.46 -1.33; O -1.47 -0.31 -2.45; O -2.45 1.52 -0.47; Ga -2.72 -0.11 -1.12; Zn 1.28 -0.95 2.50; Zn 1.70 2.48 -0.33; In -0.81 2.91 -0.56; Ga -0.93 1.43 2.61; O -0.38 -2.13 2.25; O 0.77 0.92 2.97; O 0.37 1.49 -2.86; O -2.42 0.44 2.19; Zn -2.23 -1.46 2.09", "its_own_atoms'_wavenumbers_cm⁻¹": [432, 237, 228], "trapped_electrons'_Kohn–Sham_level_from_the_conduction_edge_eV": {"r²SCAN": -0.54, "HSE06": -1.19, "DD-PBE0": -2.13, "HISS": -1.75, "HSE06, relaxed": -1.28}, "formation_energy_eV": {"r²SCAN": 0.6, "HSE06": 0.37, "DD-PBE0": -0.06, "HISS": 0.17, "HSE06, relaxed": 0.33}, "of_which_the_images'_correction_in_r²SCAN_eV": 0.1, "to_add_for_a_free_energy_eV": {"against": "1 bar of F₂ and 0.2 bar of O₂"}}], "between_the_charges'_forms_in_r²SCAN_Å": {"+1 and −1": 0.2}, "levels_from_the_conduction_edge_eV": {"(+1/−1)": {"r²SCAN": 0.8, "HSE06": 0.56, "DD-PBE0": 0.13, "HISS": 0.27, "HSE06, relaxed": 0.52}}, "stablest_of_these_charges_at_the_conduction_edge,_before_any_hop": {"r²SCAN": "+1", "HSE06": "+1", "DD-PBE0": "+1", "HISS": "+1", "HSE06, relaxed": "+1"}, "those_methods_agree_on_it": true, "formation_energy_of_this_site's_bare_vacancy,_before_any_settling_elsewhere,_by_charge_eV": {"+2": {"r²SCAN": 3.14, "HSE06": 3.32, "DD-PBE0": 4.28, "HISS": 4.5, "HSE06, relaxed": 3.37}, "0": {"r²SCAN": 4.24, "HSE06": 4.03, "DD-PBE0": 4.12, "HISS": 4.52, "HSE06, relaxed": 4.03}}, "energy_of_filling_it_from_½F₂,_with_electrons_at_the_conduction_edge_eV": {"from charge 0 to +1": {"r²SCAN": -5.23, "HSE06": -4.78, "DD-PBE0": -4.44, "HISS": -4.88, "HSE06, relaxed": -4.74}, "from charge +2 to +1": {"r²SCAN": -4.13, "HSE06": -4.07, "DD-PBE0": -4.6, "HISS": -4.86, "HSE06, relaxed": -4.09}}, "if_it_parts_into_that_vacancy_and_a_distant_ion": {"added_ions_compared_in_this_cell": 2, "formation_energy_of_the_lowest_at_−1_eV": {"r²SCAN": -3.41, "HSE06": -3.38, "DD-PBE0": -3.87, "HISS": -3.91, "HSE06, relaxed": -3.42}, "its_sum_with_the_neutral_vacancy's_eV": {"r²SCAN": 0.83, "HSE06": 0.65, "DD-PBE0": 0.26, "HISS": 0.6, "HSE06, relaxed": 0.61}, "that_sum_over_the_searched_form_at_−1_eV": {"r²SCAN": 0.23, "HSE06": 0.28, "DD-PBE0": 0.32, "HISS": 0.43, "HSE06, relaxed": 0.28}, "level_(+1/−1)_with_that_sum,_from_the_conduction_edge_eV": {"r²SCAN": 0.91, "HSE06": 0.7, "DD-PBE0": 0.29, "HISS": 0.48, "HSE06, relaxed": 0.66}}, "notes": ["At charge −1, in r²SCAN, the highest filled level lies within 0.55 eV of the conduction edge, so in a larger cell the band may take its electrons.", "In r²SCAN, HSE06, DD-PBE0, HISS and relaxed HSE06 it's a shallow donor here, unless the ion can leave its site behind, and this form at −1 is at most metastable."], "note_on_the_runs": "A run of rough relaxations has up to four, with the time of all and the steps of the longest.", "run_times": ["rough r²SCAN relaxations of a search, in our DFT code, 30 runs (171 atoms): 63 to 1,432 s each on 4 vCPUs (AMD EPYC, Intel Xeon).", "relaxations with a learned potential, and not DFT (171 atoms): 7 s on one shared H100.", "r²SCAN relaxation and single point, in our DFT code, 4 runs (171 atoms): 154 to 298 s each on 8 vCPUs (AMD EPYC, Intel Xeon).", "single points in HSE06, DD-PBE0, HISS, with the search for lower states, in our DFT code, 2 runs (171 atoms): 43 to 49 s each on one H100.", "HSE06 relaxation and single point, in our DFT code, 2 runs (171 atoms): 36 to 37 s each on one H100.", "r²SCAN force constants by finite differences, in our DFT code, 3 runs (171 atoms): 200 to 325 s each on 8 vCPUs (AMD EPYC, Intel Xeon).", "the molecule F₂ in each method, with its modes, in our DFT code (2 atoms): 127 s on 8 vCPUs (AMD EPYC).", "the molecule O₂ in each method, in our DFT code (2 atoms): 88 s on one H200.", "rough r²SCAN relaxations of a search, in our DFT code (171 atoms): 40 s on 8 vCPUs (AMD EPYC).", "r²SCAN relaxation and single point, in our DFT code (171 atoms): 12 s on one H200.", "single points in HSE06, DD-PBE0, HISS, with the search for lower states, in our DFT code (171 atoms): 53 s on one H200.", "HSE06 relaxation and single point, in our DFT code (171 atoms): 22 s on one H200.", "single points in r²SCAN, HSE06, DD-PBE0, HISS, with the search for lower states, in our DFT code (171 atoms): 122 s on one H200.", "single points in HSE06, with the search for lower states, in our DFT code (171 atoms): 40 s on one H200."]}